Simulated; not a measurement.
{"formula": "Ac2H4Te", "space_group": "R-3m", "property": "refractive index and optical absorption", "method": {"name": "r²SCAN by independent particles, moved to HSE06's gap, without excitons, local fields, phonons or spin–orbit coupling", "program": "dft", "known_error": "In our tests on 54 crystals with direct gaps over 1.2 eV, it missed the refractive index measured below the gap by 3% on average, while Abbe numbers were about a quarter too high, and absorption near the edge was often only half the measured."}, "notes": ["The onsets share the error of HSE06's gap. In our tests on 150 semiconductors to which it gave 1 to 4 eV, HSE06 missed the measured gap by 0.3 eV on average, and was up to about 1 eV too narrow in ionic ones.", "The remaining notes are on the crystal's structure and ground state.", "The gap in r²SCAN is typically 20 to 30% too narrow, by our tests.", "With spin–orbit coupling a gap in r²SCAN is usually too narrow, so it needn't be nearer the real one than the gap without."], "caution": "Some of these results are doubtful; see the notes after them.", "values": {"refractive_index_at_long_wavelengths": 2.47, "electronic_permittivity": 6.1, "refractive_index_at_589_nm": 2.63, "refractive_index_at_589_nm_by_polarisation": {"across c": 2.61, "along c": 2.66}, "birefringence_at_long_wavelengths": 0.04, "birefringence_at_589_nm": 0.05, "abbe_number": 12, "onset_of_direct_absorption_at_1_per_μm_eV": 3.42, "onset_above_band_gap_eV": 0.33, "onset_of_direct_absorption_at_10_per_μm_eV": 3.49, "direct_absorption_at_589_nm_per_μm": 0, "efficiency_of_an_ideal_solar_cell_0.5_μm_thick_by_direct_absorption_percent": 1.4}, "structure": {"cell": {"a": 4.3, "c": 24.753}, "sites": [["Ac", "6c", 0, 0, 0.2392], ["H", "6c", 0, 0, 0.1367], ["H", "6c", 0, 0, 0.4354], ["Te", "3a", 0, 0, 0]], "relaxed_in": "r²SCAN", "starting_structure": "a calculated one from the Alexandria database"}, "ground_state": {"method": "r²SCAN", "program": "dft", "energy_above_hull_meV_per_atom": 0, "magnetic_order": "none"}, "notes_on_the_results": {"notes": ["Every transition is moved up by 0.32 eV, which makes the least direct gap 3.41 eV, as in HSE06. The band gap in HSE06 is 3.10 eV, and without phonons nothing is absorbed between the two.", "The transition across r²SCAN's least direct gap, at Γ, is allowed: its Kane energy 2|p|²/m is 4.38 eV, as a mean over polarisations (6.6 across c and 0.00 along c). That is summed over the 2 transitions within about 0.03 eV of the lowest.", "The polarisations' onsets lie close together: their spread, from where one reaches 1 per μm to where all do, is 0.06 eV.", "Up to 10 eV, the mean ε₂, smoothed by 0.1 eV, has peaks of 9.4 at 4.4 eV and 11 at 5.2 eV.", "Sunlight (AM1.5G) offers 1.4 mA/cm² above the band gap of 3.10 eV, of which a film 500 nm thick on a mirror, with no reflection at its front, absorbs 0.6 by direct transitions. With only the radiative loss of a perfect absorber with that gap, a film's efficiency would be 1.4%. With so indirect a gap a real film also absorbs with a phonon's help, as silicon does, and could be far more efficient.", "Spin–orbit coupling, which is left out, narrows the least direct gap by 0.28 eV, and may move the onsets by as much."]}, "run_times": {"this_property": ["HSE06 single point with band energies (7 atoms, 81 k-points, bands at 6 k-points): 16 s on 16 vCPUs (AMD EPYC).", "r²SCAN single point with independent-particle optics, 2 runs (7 atoms, 196 k-points): 9 s (1 k-point for the optics, 38 empty bands) and 4.0 min (51 empty bands, k·p interpolation between the k-points) on 4 vCPUs (AMD EPYC).", "Together these used 21 vCPU-minutes."]}}